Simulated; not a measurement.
{"formula": "KNaRuCl6", "space_group": "P-31c", "property": "orbital make-up of the electronic states", "method": {"name": "r²SCAN+rVV10, with Löwdin's projections of the states", "program": "our DFT code", "known_error": "In our tests on 61 crystals, our DFT code and VASP agreed within 0.05 eV on a centre and 1 point on a share nine times in ten, but another choice of orbitals often changes a share by 10 to 60% of itself, and typically moves a centre by 0.1 eV, or by 0.3 for an early metal's d and 0.7 for a metal's p."}, "notes": ["Our DFT code projects the states on free atoms' orbitals, made orthogonal by Löwdin's method, and our own script averages over energy, so counts and shares are approximate.", "A shell's centre is the mean energy of the middle 80% of its filled states, over all its element's atoms, and its marks are the means around their 10% and 90% points. Its count includes its share of the bonds, so a formally empty shell has one too.", "Energies are from the valence-band top, and states are counted down to −12 eV, or −17 for K 3p and Cl 3p. A shell may have gaps between its marks, so its centre is a mean and needn't be a level. Weight in a distant band can pull a mark far out, and the centre too.", "The shares of the highest filled and the lowest empty state are means over any states that are degenerate with them. Those within 0.3 eV can differ, since a flatter band nearby can outweigh that state.", "The rest of the states lies in shells that aren't named, such as most elements' outer s, or in no orbital, as between the atoms. Most metals' empty p shells aren't projected on, so their neighbours' counts and shares take in part of that weight.", "The remaining notes are on the crystal's structure and ground state.", "Without a U, the gap in r²SCAN+rVV10 of a compound with moments on an open d shell can be several times too narrow.", "r²SCAN+rVV10 can choose the wrong magnetic order, or give one to a crystal that really has none."], "caution": "The crystal's structure or ground state is in some doubt; see the notes after the results.", "structure": {"cell": {"a": 6.773, "c": 12.439}, "sites": [["K", "2b", 0, 0, 0], ["Na", "2c", "1/3", "2/3", 0.25], ["Ru", "2d", "2/3", "1/3", 0.25], ["Cl", "12i", 0.0468, 0.3921, 0.6406]], "relaxed_in": "r²SCAN+rVV10", "starting_structure": "a calculated one from the Alexandria database"}, "values": {"filled_shells": {"K 3p": {"electrons_per_atom": 6.0, "centre_eV": -12.35, "lower_mark_eV": -12.4, "upper_mark_eV": -12.3}, "Ru 4d": {"electrons_per_atom": 6.2, "centre_eV": -3.43, "lower_mark_eV": -5.0, "upper_mark_eV": -0.3}, "Cl 3p": {"electrons_per_atom": 5.5, "centre_eV": -2.58, "lower_mark_eV": -4.6, "upper_mark_eV": -1.3}}, "shares_within_0.3_eV_of_the_valence_band_top_percent": {"Ru 4d": 62, "Cl 3p": 36, "the rest": 2}, "shares_within_0.3_eV_of_the_conduction_band_bottom_percent": {"Ru 4d": 70, "Cl 3p": 28, "the rest": 2}, "shares_of_the_highest_filled_state_percent": {"Ru 4d": 61, "Cl 3p": 37, "the rest": 2}, "shares_of_the_lowest_empty_state_percent": {"Ru 4d": 71, "Cl 3p": 27, "the rest": 2}}, "ground_state": {"method": "r²SCAN+rVV10", "program": "our DFT code", "energy_above_hull_meV_per_atom": 58, "magnetic_order": "antiferromagnetic"}, "notes_on_the_results": {"notes": ["The highest energy at which K 3p holds most of the states is −12.29 eV, and the next band begins 7.15 eV above that.", "The remaining notes are on the crystal's structure and ground state.", "A distortion to a lower symmetry strains the crystal by up to 0.3% and shifts atoms by up to 0.03 Å, which is averaged out in the structure that is given.", "The ground state leaves out spin–orbit coupling, which is strong on Ru, and can change or remove the moments, and with them the order and any gap."]}, "run_times": {"this_property": ["Our DFT code, r²SCAN+rVV10 single point with density of states (36 atoms, 45 k-points, 200-point k-mesh for the density of states, spin-polarised): 9.4 min on 16 vCPUs (Intel Xeon)."]}}